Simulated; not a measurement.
{"formula": "V5P3", "space_group": "P6_3/mcm", "property": "optical response and colour of a metal", "method": {"name": "r²SCAN", "program": "dft", "known_error": "In our tests on 21 metals, its reflectance near 633 nm missed the measured one by 4 percentage points in the median, but by 19 to 28 in copper, TiN and AuAl₂, and in an earlier test by 38 in VN."}, "notes": ["The spectrum is that of independent particles, without local fields or spin–orbit coupling. The free electrons' damping isn't calculated, but taken as 0.1 eV. The transitions between bands are smeared by 0.1 eV, and their lifetimes, which would smooth peaks and dips, are left out.", "A reflectance is a flat surface's at normal incidence, and the colour is that of its mirror reflection in daylight. They and ε are means over polarisations. The film is free-standing and has that mean ε, and the sunlight is AM1.5G. The sphere is far smaller than the wavelength, and a value for a range is a mean over photon energy.", "These are the figures of the magnetic order that is given, and can change much with that order. The plasma energy and colour can be far off if the moments are false. Its magnetic order, with its orbitals, has less symmetry than the structure, and so adds to any difference between polarisations. Domains, or warmth, would average that part out.", "The lowest plasmon is taken as the first energy at which ε₁ rises through zero with an ε₂ under 2, or under 5 if that zero is sharp. The strongest peak of energy loss can lie far higher. Over 8 eV ε₁ often grazes zero, so the plasmon can be many eV wide, and another zero could have counted. Its energy hasn't been tested against measurement."], "caution": "The crystal's structure or ground state is in some doubt; see the notes after the results.", "structure": {"cell": {"a": 6.923, "c": 4.787}, "sites": [["V", "4d", "1/3", "2/3", 0], ["V", "6g", 0.2551, 0, 0.25], ["P", "6g", 0.6139, 0, 0.25]], "relaxed_in": "r²SCAN", "starting_structure": "a calculated one from the Materials Project"}, "values": {"unscreened_plasma_energy_of_free_electrons_eV": 2.63, "least_unscreened_plasma_energy_over_polarisations_eV": 2.31, "polarisation_of_plasmon_and_onset": "along c", "lowest_plasmon_eV": 21.62, "interband_onset_eV": null, "reflectance_percent": {"450 nm": 58, "550 nm": 58, "633 nm": 57, "650 nm": 57}, "permittivity_at_633_nm": {"ε1": 0.97, "ε2": 26}, "interband_ε2": {"0.5 eV": 90, "0.75 eV": 64, "1 eV": 50, "1.25 eV": 35, "1.5 eV": 30, "2 eV": 26, "3 eV": 13, "5 eV": 10}, "colour_CIELAB": {"L*": 81, "a*": -2, "b*": 0, "C*": 2}, "sunlight_absorbed_by_an_opaque_piece_percent": 39, "daylight_through_a_10_nm_film_percent": 17, "width_of_hyperbolic_range_eV": 0.0, "absorption_of_a_small_sphere_in_water_um2_per_um3": {"400 to 700 nm": 14, "700 to 1350 nm": 4.3}, "mean_interband_ε2_from_800_to_2500_nm": 51}, "ground_state": {"method": "r²SCAN", "program": "dft", "energy_above_hull_meV_per_atom": 63, "magnetic_order": "ferrimagnetic", "kind_of_order_is_decided_in_this_method": false}, "notes_on_the_results": {"notes": ["The DFT code found the electrons' ground state again for the spectrum, with its own PAW datasets, at the structure that an earlier build had relaxed. The spectrum's ε₁ includes, at each photon energy, the part from the empty bands above those that are summed, and from the atoms' cores where their datasets allow that.", "The free electrons' plasma energy is 2.63 eV (2.4 across c and 3.0 along c). The plasmon is given for light polarised along c, where the crystal conducts best. That polarisation's ε₁ first rises through zero at 1.88 eV, but with an ε₂ of 22 that is too damped to count as a plasmon. The lowest zero that is sharp, or has little loss, is the plasmon at 21.62 eV.", "For light polarised along c, the ε₂ of the transitions between bands is already over 1 at 0.3 eV, the lowest energy that is looked at, so no onset is given. A clear window, in which it stays under 1 just above the plasmon, is looked for only where the plasmon lies under 5 eV.", "At 633 nm, depending on the polarisation, it reflects 59% across c and 54% along c, a contrast of 5 points.", "The absorption of a small sphere of it in water has no strong, clear peak between 0.5 and 5 eV, but rises to 41 μm² per μm³ by 5 eV. The sphere's plasmon needs ε₁ near −3.5 and a small ε₂.", "From 4.32 eV to 5.35 eV, ε₁ is negative for one polarisation and positive for another, and that is the widest of several such stretches. But to count as hyperbolic it has to be larger in size than ε₂ in both, and no such range is 0.05 eV wide. Within that stretch it comes nearest at 4.96 eV, where ε is 4.1 + 10i across c and −2.5 + 10i along c.", "ε₁ only grazes zero at the plasmon of 21.62 eV, so a small change in ε₁ would remove that crossing. At energies just above the plasmon it stays under 0.03, and it turns negative again at 22.10 eV. Its widest positive stretch after that is from 22.14 eV to the spectrum's end, at 24.00 eV.", "The remaining notes are on the crystal's structure and ground state.", "The magnetic order is undecided, since the lowest states are too close to rank with confidence. DFT often gives a metal weak moments that the real one lacks, so this one's may not be real."]}, "run_times": {"this_property": ["r²SCAN single point with independent-particle optics (16 atoms, 704 k-points, 116 empty bands, k·p interpolation between the k-points, spin-polarised): 83 s on 16 vCPUs (Intel Xeon)."]}}